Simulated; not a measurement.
{"formula": "Pr4NdN5", "space_group": "I4", "property": "refractive index and optical absorption", "method": {"name": "r²SCAN by independent particles, moved to HSE06's gap, without excitons, local fields, phonons or spin–orbit coupling", "program": "our DFT code", "known_error": "We have no test with 4f electrons held in the core, and in our tests on 54 other crystals with direct gaps over 1.2 eV, it missed the refractive index measured below the gap by 3% on average."}, "notes": ["The onsets share the error of HSE06's gap. In our tests on six semiconductors with 4f electrons in the core, HSE06's gap was narrower than the measured one, mostly an edge of absorption, by 0.35 eV on average and by up to 0.6.", "Coordinates of k are in the reciprocal axes of the conventional cell.", "The remaining notes are on the crystal's structure and ground state.", "Pr and Nd are calculated as trivalent, with their 4f electrons held in the core, so those moments and levels are left out. Their PAW files are pslibrary's, regenerated with an added f projector that was set by agreement with VASP."], "caution": "Some of these results are doubtful; see the notes after them.", "structure": {"cell": {"a": 8.205, "c": 5.24}, "sites": [["Pr", "8c", 0.1002, 0.2997, 0], ["Nd", "2a", 0, 0, 0.499], ["N", "2a", 0, 0, 0.0236], ["N", "8c", 0.0994, 0.2983, 0.5198]], "relaxed_in": "r²SCAN", "starting_structure": "a calculated one from the Alexandria database"}, "values": {"refractive_index_at_long_wavelengths": 3.46, "electronic_permittivity": 12.0, "refractive_index_at_589_nm": 2.92, "refractive_index_at_589_nm_by_polarisation": {"across c": 2.84, "along c": 3.08}, "birefringence_at_long_wavelengths": 0.538, "birefringence_at_589_nm": 0.242, "abbe_number": null, "onset_of_direct_absorption_at_1_per_μm_eV": 0.66, "onset_above_band_gap_eV": 0.01, "onset_of_direct_absorption_at_10_per_μm_eV": 1.26, "direct_absorption_at_589_nm_per_μm": 26, "efficiency_of_an_ideal_solar_cell_0.5_μm_thick_by_direct_absorption_percent": 21.3}, "ground_state": {"method": "r²SCAN", "program": "our DFT code", "energy_above_hull_meV_per_atom": 0, "magnetic_order_without_4f_moments": "none"}, "notes_on_the_results": {"notes": ["Every transition is moved up by 0.48 eV, which makes the least direct gap 0.66 eV, as in HSE06. That is also its band gap, to within 0.02 eV.", "The transition across r²SCAN's least direct gap, at the zone-boundary point k = (1, 0, 0), is allowed: its Kane energy 2|p|²/m is 2.30 eV, as a mean over polarisations (3.5 across c and 0.00 along c). That is summed over the 2 transitions within about 0.03 eV of the lowest.", "Some polarisation reaches 1 per μm at 0.66 eV, and at 1.23 eV all of them do, a spread of 0.57 eV. By axis, it is first reached at 0.66 eV across c and 1.23 eV along c.", "Up to 8 eV, the mean ε₂, smoothed by 0.1 eV, has peaks of 7.9 at 1.8 eV and 8.8 at 7.2 eV.", "Light of 589 nm lies above the direct gap, so the index there is the real part of a complex one, which we haven't tested and which can change fast with the wavelength. The mean index doesn't rise from 656 nm to 486, where it is 3.14 and 2.69, so it has no Abbe number.", "Sunlight (AM1.5G) offers 61.1 mA/cm² above the band gap of 0.65 eV, of which a film 500 nm thick on a mirror, with no reflection at its front, absorbs 60.9. With only the radiative loss of a perfect absorber with that gap, a film's efficiency would be 21.3%. That is as uncertain as the absorption near the edge.", "The shift exceeds the gap that it corrects, so the strength of the absorption near the edge is uncertain. The 4f electrons of Pr and Nd are held in the core, so every transition from or to them is missing, and the real crystal can absorb light below these onsets.", "The remaining notes are on the crystal's structure and ground state.", "In r²SCAN, a gap as narrow as this crystal's is often half the real one, or less."]}, "run_times": {"this_property": ["Our DFT code, HSE06 single point with band energies, 2 runs (10 atoms, 5×5×5 k-mesh): 3.8 min (bands at 3 k-points) and 7.0 min (bands at 6 k-points) on 16 vCPUs (Intel Xeon).", "Our DFT code, r²SCAN single point with independent-particle optics, 2 runs (10 atoms, 180 k-points): 33 s (1 k-point for the optics, 38 empty bands) and 25 min (61 empty bands, k·p interpolation between the k-points) on 4 vCPUs (Intel Xeon).", "Together these used 4.6 vCPU-hours."]}}